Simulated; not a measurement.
{"formula": "La2Ni4InP3", "space_group": "P-4m2", "property": "optical response and colour of a metal", "method": {"name": "r²SCAN", "program": "dft", "known_error": "In our tests on 21 metals, its reflectance near 633 nm missed the measured one by 4 percentage points in the median, but by 19 to 28 in copper, TiN and AuAl₂, and in an earlier test by 38 in VN."}, "notes": ["The spectrum is that of independent particles, without local fields or spin–orbit coupling. The free electrons' damping isn't calculated, but taken as 0.1 eV. The transitions between bands are smeared by 0.1 eV, and their lifetimes, which would smooth peaks and dips, are left out.", "A reflectance is a flat surface's at normal incidence, and the colour is that of its mirror reflection in daylight. They and ε are means over polarisations. The film is free-standing and has that mean ε, and the sunlight is AM1.5G. The sphere is far smaller than the wavelength, and a value for a range is a mean over photon energy. The dip is the lowest clear local minimum from 390 to 750 nm, and its place is only rough.", "r²SCAN misplaces the f levels of La, so the transitions from or to them are unreliable.", "The lowest plasmon is taken as the first energy at which ε₁ rises through zero with an ε₂ under 2, or under 5 if that zero is sharp. The strongest peak of energy loss can lie far higher. Over 8 eV ε₁ often grazes zero, so the plasmon can be many eV wide, and another zero could have counted. Its energy hasn't been tested against measurement."], "structure": {"cell": {"a": 4.082, "c": 9.867}, "sites": [["La", "2g", 0, 0.5, 0.232], ["Ni", "1a", 0, 0, 0], ["Ni", "1b", 0.5, 0.5, 0], ["Ni", "2g", 0, 0.5, 0.6473], ["In", "1c", 0.5, 0.5, 0.5], ["P", "1d", 0, 0, 0.5], ["P", "2g", 0, 0.5, 0.8787]], "relaxed_in": "r²SCAN", "starting_structure": "a calculated one from the Alexandria database"}, "values": {"unscreened_plasma_energy_of_free_electrons_eV": 3.65, "least_unscreened_plasma_energy_over_polarisations_eV": 2.98, "polarisation_of_plasmon_and_onset": "across c", "lowest_plasmon_eV": 15.42, "interband_onset_eV": null, "reflectance_percent": {"450 nm": 43, "550 nm": 45, "633 nm": 44, "650 nm": 43}, "permittivity_at_633_nm": {"ε1": 5.3, "ε2": 15}, "dip_in_reflectance": {"wavelength_nm": 670, "reflectance_percent": 42}, "interband_ε2": {"0.5 eV": 58, "0.75 eV": 29, "1 eV": 18, "1.25 eV": 17, "1.5 eV": 16, "2 eV": 15, "3 eV": 11, "5 eV": 8.8}, "colour_CIELAB": {"L*": 73, "a*": 0, "b*": 2, "C*": 2}, "sunlight_absorbed_by_an_opaque_piece_percent": 50, "daylight_through_a_10_nm_film_percent": 31, "width_of_hyperbolic_range_eV": 0.0, "absorption_of_a_small_sphere_in_water_um2_per_um3": {"400 to 700 nm": 16, "700 to 1350 nm": 8.2}, "mean_interband_ε2_from_800_to_2500_nm": 24}, "ground_state": {"method": "r²SCAN", "program": "dft", "energy_above_hull_meV_per_atom": 116, "magnetic_order": "none"}, "notes_on_the_results": {"notes": ["The free electrons' plasma energy is 3.65 eV (3.9 across c and 3.0 along c). The plasmon is given for light polarised across c, where the crystal conducts best. That polarisation's ε₁ first rises through zero at 1.19 eV, but with an ε₂ of 18 that is too damped to count as a plasmon. The lowest zero that is sharp, or has little loss, is the plasmon at 15.42 eV.", "Up to 8 eV, the mean ε₂ of the transitions between bands has a local peak of 12 at 4.6 eV. For light polarised across c, the ε₂ of the transitions between bands is already over 1 at 0.3 eV, the lowest energy that is looked at, so no onset is given. A clear window, in which it stays under 1 just above the plasmon, is looked for only where the plasmon lies under 5 eV.", "At 633 nm, depending on the polarisation, it reflects 47% across c and 39% along c, a contrast of 8 points.", "The absorption of a small sphere of it in water has no strong, clear peak between 0.5 and 5 eV, but rises to 55 μm² per μm³ by 5 eV. The sphere's plasmon needs ε₁ near −3.5 and a small ε₂.", "From 4.66 eV to 5.34 eV, ε₁ is negative for one polarisation and positive for another, and that is the widest of several such stretches. But to count as hyperbolic it has to be larger in size than ε₂ in both, and no such range is 0.05 eV wide. Within that stretch it comes nearest at 4.83 eV, where ε is −1.9 + 11i across c and 1.8 + 10i along c."]}, "run_times": {"this_property": ["r²SCAN single point with independent-particle optics (10 atoms, 384 k-points, 192-point k-mesh for the optics, 157 bands, k·p interpolation between the k-points): 3.4 min on 4 vCPUs (Intel Xeon)."]}}